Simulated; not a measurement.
{"formula": "GeAsTe2", "space_group": "Pmmm", "property": "surface energy and work function", "of": {"face": "(1 1 1)", "termination": "half a plane of AsTe, with GeTe at 1.32 Å beneath it as cut"}, "method": {"name": "r²SCAN+rVV10 on a slab", "program": "dft", "known_error": "In our r²SCAN tests, work functions were 0.2 eV too low on average and up to 0.7 (37 faces of 16 crystals), and five elements' mean surface energies within 21% of measurement; compounds' are untested."}, "notes": ["The surface stress is rough: in our test on one face of a metal, it went from 0.8 to 1.9 N/m with the mesh and the thickness.", "The cut leaves half of one plane on each side, and a face that ends in a whole plane can have very different values.", "The cut breaks 12.9 As–Te (2.94 to 2.96 Å) and 7.7 Ge–Te (2.94 to 2.96 Å) bonds per nm², for the two new faces together.", "The slab is bare and stoichiometric. A learned potential (PET-OMat) chose its cut and starting positions, from which r²SCAN+rVV10 relaxed it, with its middle held. A reconstruction may have been missed, and no other thickness was tried.", "The values leave out spin–orbit coupling."], "caution": "Some of these results are doubtful; see the notes after them.", "values": {"surface_energy_J_per_m2": 0.24, "work_function_eV": 4.58, "tensile_surface_stress_averaged_over_directions_N_per_m": 0.1, "outer_atoms_move_out_from_slab_middle_A": {"As": -0.42, "Te": -0.04}}, "structure": {"cell": {"a": 4.137, "b": 4.186, "c": 5.913}, "sites": [["Ge", "1a", 0, 0, 0], ["As", "1h", 0.5, 0.5, 0.5], ["Te", "1c", 0, 0, 0.5], ["Te", "1f", 0.5, 0.5, 0]], "relaxed_in": "r²SCAN+rVV10", "starting_structure": "a calculated one from the Alexandria database", "slab": {"atoms": 48, "thickness_A": 15.8, "surface_cell": {"a": 5.89, "b": 13.21, "gamma": 89.7}}}, "ground_state": {"method": "r²SCAN+rVV10", "program": "dft", "energy_above_hull_meV_per_atom": 109, "magnetic_order": "none"}, "notes_on_the_results": {"notes": ["Relaxing forms new As–As bonds of 2.44 Å.", "It moves As atoms by up to 1.9 Å, so the values are of a face that has rearranged, and may no longer end as it was cut.", "The atoms of so soft a crystal can stay where the learned potential left them, with forces under the limit, so the outer atoms' moves are unsure.", "Another cut of this face gives 0.29 J/m².", "The remaining notes are on the crystal's structure and ground state.", "The crystal's structure is within 0.1 Å of space group P4/mmm.", "The crystal's relaxation began in space group Pmm2 with 4 atoms in the primitive cell, and ended within 0.03 Å of the higher symmetry of space group Pmmm."]}, "run_times": {"this_property": ["The learned potential PET-OMat, first guess at the structure, which DFT may not use (4 atoms): 7 s on 4 vCPUs (AMD EPYC).", "The learned potential PET-OMat, screening and relaxations of candidate slabs, 3 runs (at most 112 atoms): from 34 s (1 face) to 4.2 min (13 faces) on 16 vCPUs (AMD EPYC), summing to 5.4 min.", "r²SCAN+rVV10 relaxation in a fixed cell, 5 runs (cell with vacuum): from 22 s (12 atoms, 81 k-points, 6 steps) to 3.5 min (48 atoms, 21 k-points, 8 steps) on 16 vCPUs (AMD EPYC), summing to 9.6 min.", "r²SCAN+rVV10 single point, 3 runs: from 68 s (4 atoms, 2,128 k-points) to 5.0 min (20 atoms, 112 k-points, cell with vacuum) on 4 vCPUs (Intel Xeon 6975P-C), summing to 9.4 min.", "r²SCAN+rVV10 single point, 5 runs: from 9 s (4 atoms, 2,002 k-points) to 2.2 min (48 atoms, 50 k-points, cell with vacuum) on 16 vCPUs, summing to 5.0 min.", "r²SCAN+rVV10 single point (48 atoms, 50 k-points, cell with vacuum): 7 s on one H100 GPU.", "Together these used 6.0 vCPU-hours and 7 s of an H100.", "These runs were for 5 cuts of its faces together."]}}